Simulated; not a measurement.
{"formula": "Ce2NpHfN6", "space_group": "P2_1/c", "property": "magnetic ground state among collinear orders", "method": {"name": "r²SCAN", "program": "dft", "known_error": "On compounds of Ce, Yb and the actinides in our tests, it told rightly whether a magnet has a net moment or is an antiferromagnet in 29 of 41, and gave moments to 30 of 43 that have no magnetic order."}, "notes": ["The moments are spins alone, and a site's is that within a sphere whose radius is about 0.4 of its atom's shortest bond.", "A label such as N1 counts that element's sites, in the structure's order.", "The values with spin–orbit coupling rest on a further run, with no atom moved and the spins started along c. All the others leave it out. A small change in an actinide's spin doesn't show that the coupling matters little.", "A partly filled 5f shell has several states in r²SCAN, and a calculation can end in one that is up to 0.1 eV per atom above the lowest, with another gap and another ranking of the magnetic orders.", "The moments on neptunium are the spins alone, without the orbital moment, which opposes the spin and is usually as large or larger. The real moments on neptunium, and their order, may be quite different, or they may vanish.", "r²SCAN puts the filled 5f levels of neptunium too high and the empty ones too low, so the real gap may be much wider than r²SCAN's.", "With spin–orbit coupling a gap in r²SCAN is usually too narrow, so it needn't be nearer the real one than the gap without."], "caution": "Some of these results are doubtful; see the notes after them.", "structure": {"cell": {"a": 5.714, "b": 5.821, "c": 10.02, "beta": 124.51}, "sites": [["Ce", "4e", 0.2388, 0.0435, 0.7474], ["Np", "2a", 0, 0, 0], ["Hf", "2d", 0.5, 0, 0.5], ["N", "4e", 0.1308, 0.1974, 0.4362], ["N", "4e", 0.2375, 0.6901, 0.439], ["N", "4e", 0.3718, 0.0435, 0.2505]], "relaxed_in": "r²SCAN", "starting_structure": "a calculated one from the Alexandria database"}, "values": {"magnetic_order": "antiferromagnetic", "kind_of_order_is_decided_in_this_method": true, "net_moment_μB_per_formula_unit": 0.0, "site_moments_μB": {"Np": [1.05, -1.05], "N1": [0.04, -0.04], "N2": [0.05, -0.05], "N3": [0.04, -0.04]}, "with_spin_orbit": {"sizes_of_spin_moments_μB": {"Np": 0.96}}, "without_it_on_the_same_k_points": {"sizes_of_spin_moments_μB": {"Np": 1.05}}, "list_of_orders": [{"order": "the ground state's order (spins opposed in all of the Np–Np pairs at 5.71 Å, all at 5.79 Å and none at 5.82 Å)", "energy_meV_per_magnetic_atom": -2.6}, {"order": "spins opposed in all of the Np–Np pairs at 5.71 Å, half at 5.79 Å and 1/3 at 5.82 Å", "energy_meV_per_magnetic_atom": -1.9}, {"order": "spins opposed in all of the Np–Np pairs at 5.71 Å, none at 5.79 Å and 2/3 at 5.82 Å", "energy_meV_per_magnetic_atom": -1.8}, {"order": "spins opposed in none of the Np–Np pairs at 5.71 Å, half at 5.79 Å and 2/3 at 5.82 Å", "energy_meV_per_magnetic_atom": -1.5}, {"order": "parallel spins", "energy_meV_per_magnetic_atom": 0}]}, "ground_state": {"method": "r²SCAN", "program": "dft", "energy_above_hull_meV_per_atom": 22}, "notes_on_the_results": {"notes": ["By their coarse meshes of k-points, the list's energies can be several meV off.", "Spins are opposed in all of the Np–Np pairs at 5.71 Å and in all at 5.79 Å. The spins form alternating (1 0 −2) layers, 4.7 Å apart.", "This is the lowest state found from nine collinear starts. The list's distances and energies, per Np, are from rougher runs with fewer k-points, on the structure relaxed from parallel spins. With the full k-points, and relaxed only where that promised a gain, this state lies 2.6 meV per Np below parallel spins. Relaxing this order promised next to no gain, so its structure is the one to which the parallel start relaxed. The list leaves out further states, from −0.4 up.", "The ground state's band edges weren't searched for again with spin–orbit coupling, so its gap with that may be too wide."]}}